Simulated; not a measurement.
{"material": "amorphous SiO₂/largely crystalline HfO₂ with an oxide layer of 75% Lu and 25% Ti", "family": "dipole layers between amorphous silica and largely crystalline hafnia", "design": {"dopant": "Lu", "codopant": "Ti", "share": 25}, "added_cations_1e14_per_cm2": {"Lu": 5.44, "Ti": 1.81}, "method": "Learned potentials made this structure. NEP89 quenched the two films, and PET-MAD relaxed them, and then, with every mass set to 25 u, melted the middle of the stack at 5000 K, held it at 3200 K for 4.5 ps, cooled it to 1400 K in 9 ps and then to 100 K, and relaxed it. r²SCAN at 500 eV (PAW, Γ point, dipole correction) then relaxed it for up to 12 steps, towards 0.12 eV/Å. Atoms tagged 0 stayed where the potentials put them, and those tagged 2 moved as one body. The undoped stacks' and crystalline oxides' values were calculated beforehand in the DFT code, with the same PAW files. A threshold shift is the vacuum step of a blank, which is the same stack with a layer of HfO₂, less this stack's.", "check_against_measurements": "This method missed its check: for six elements, differences between mean shifts were 0.32 V off, where 0.25 was allowed and predicting no change gives 0.44. That supports a large change's direction, and not its size. The other quantities are unchecked. No measured shift was compared for Lu. Measured with Ti alone, in other stacks: about +0.25 V for 1 nm of its oxide (Maeng et al., Applied Physics Letters 96, 082905, 2010).", "limits": "There is no silicon channel, gate metal or fixed charge, and the layer was put at the interface by hand. The potentials have no explicit long-range electrostatics. PET-MAD's energies favour large dipoles more than r²SCAN's do, so it probably exaggerates differences between layers. The slab's free faces can set its gap. The melt's height is fixed by an assumed volume for each oxide, which the added thickness mostly repeats.", "note": "This is one small glass. Its step scatters from glass to glass by 0.6 to 1.2 V, depending on the layer, so only the mean of many is a prediction. A state's shares are as the DFT code divides it among the atoms, and another division would give other shares.", "zero_of_the_shifts": "The blank only adds HfO₂ to HfO₂, which should shift nothing, yet its vacuum step lies 0.26 ± 0.05 V from that of the stack with no layer, for an unknown cause. So the zero of these shifts is unsure by about that much, and those from the blank were mostly more negative than the measured ones. This layer's mean shift is negative from the blank and positive from the stack with no layer, so the calculation doesn't show which way it moves a threshold.", "threshold_shift_of_all_cells_V": {"mean": -0.221, "standard_error": 0.071, "cells": 128, "mean_from_the_stack_with_no_layer": 0.044}, "r2SCAN": {"vacuum_step_hafnia_less_silica_eV": -1.952, "slab_gap_eV": 3.838, "highest_filled_state_shares": {"Si": 0.0, "O": 0.87, "Hf": 0.02, "Lu": 0.11, "Ti": 0.0}, "lowest_empty_state_shares": {"Si": 0.01, "O": 0.24, "Hf": 0.01, "Lu": 0.03, "Ti": 0.7}, "threshold_shift_V": -0.131, "largest_force_left_eV_per_angstrom": 0.106, "dopants": {"Lu": {"effective_coordination_number": 5.14, "oxygen_bond_angstrom": 2.203, "share_of_its_oxygens_on_Si": 0.58, "share_of_its_oxygens_on_Hf": 0.38}, "Ti": {"effective_coordination_number": 4.08, "oxygen_bond_angstrom": 1.829, "share_of_its_oxygens_on_Si": 0.67, "share_of_its_oxygens_on_Hf": 0.22}}, "Si_O_Si_bridges": 40, "oxygens_on_one_Si": 16, "O_O_bonds": 0}, "structure_from_the_learned_potentials": {"cell_angstrom": [10.5, 10.5, 29.0], "elements": "Si Si Si O O Si O Si O O O O O Si O Si O Si O O O Si O O Si O O O O O Si Si Si O Si Si O Si O O O O Si O Si O O O O O Si Si O O O Si Si O O O Si O O Si O O O O O O O O Hf O O O Hf O O O O O O O O O O O Hf Hf O O O O Hf O Hf Hf Hf Hf Hf O O O O Hf O Hf O Hf Hf O O O O Hf O O Hf O Hf Hf Hf O O Hf Hf O Hf Hf O O O O Hf O O O O O O O O O Lu Ti O O O O O O O Lu O O Ti Lu O O O O Lu Lu Lu", "tags": "100000100111101010100010000011111100110000011010001111111110111101101000122212212212222111111221112121211212122211211122211221112212212111221221111111111111111111111", "positions_angstrom": [[4.695, 5.034, 11.413], [4.351, 6.326, 8.845], [2.448, 8.462, 7.997], [2.838, 4.144, 6.157], [7.627, 9.33, 5.299], [5.653, 1.527, 7.746], [5.166, 0.709, 9.032], [7.677, 0.293, 5.993], [6.146, 0.677, 6.427], [0.476, 4.587, 12.819], [7.431, 7.584, 12.44], [3.937, 6.074, 10.391], [4.036, 5.308, 12.851], [7.079, 5.138, 6.099], [9.927, 0.921, 12.244], [1.261, 4.443, 6.406], [2.986, 1.328, 10.366], [0.442, 7.311, 6.347], [1.788, 6.94, 13.444], [1.574, 8.473, 6.613], [0.241, 3.421, 5.605], [9.214, 2.897, 5.922], [9.644, 3.232, 10.978], [8.537, 1.519, 5.262], [8.112, 7.9, 5.929], [5.745, 7.101, 8.687], [7.882, 7.853, 7.55], [10.353, 6.924, 7.798], [0.258, 5.57, 10.309], [7.496, 1.941, 12.092], [9.975, 0.162, 13.686], [8.946, 1.798, 11.306], [7.552, 6.334, 11.495], [8.524, 10.257, 14.252], [7.291, 6.694, 8.539], [4.309, 4.074, 6.835], [5.241, 4.808, 19.87], [7.225, 2.36, 13.667], [3.362, 9.729, 8.345], [4.557, 2.524, 7.147], [8.149, 4.062, 5.537], [8.451, 0.153, 7.411], [8.473, 1.536, 8.279], [4.243, 9.629, 10.966], [3.867, 0.08, 9.703], [7.405, 5.312, 7.691], [1.544, 7.646, 9.256], [3.285, 7.091, 7.911], [7.002, 2.208, 8.349], [9.685, 7.836, 5.495], [4.125, 9.972, 12.579], [10.062, 4.687, 11.484], [8.025, 6.657, 9.961], [4.456, 3.452, 11.007], [2.677, 3.042, 12.814], [5.91, 7.414, 16.25], [1.557, 8.516, 13.701], [8.851, 1.156, 9.816], [1.685, 8.628, 15.347], [4.376, 4.826, 8.27], [3.496, 2.285, 11.622], [6.258, 5.372, 11.34], [0.051, 9.078, 13.329], [0.763, 6.13, 8.881], [0.984, 4.418, 8.026], [0.508, 0.8, 14.743], [2.865, 9.871, 18.051], [9.368, 2.627, 7.519], [5.162, 9.463, 13.65], [7.318, 6.586, 5.364], [1.026, 5.926, 5.769], [5.529, 4.662, 5.909], [1.458, 9.905, 19.659], [3.836, 6.418, 21.915], [6.324, 1.172, 23.674], [3.837, 9.918, 21.917], [6.7, 2.847, 19.623], [6.366, 6.418, 21.717], [1.119, 6.414, 21.738], [7.77, 4.572, 19.742], [6.323, 4.67, 23.672], [3.524, 1.164, 23.735], [5.23, 1.089, 20.08], [8.764, 8.166, 23.738], [1.078, 4.665, 23.694], [6.324, 8.175, 23.667], [9.093, 2.911, 21.923], [7.886, 4.617, 16.231], [6.673, 9.904, 19.614], [4.038, 8.187, 18.345], [7.791, 8.164, 19.906], [8.07, 2.676, 18.053], [5.324, 2.786, 18.191], [6.366, 9.925, 21.713], [2.375, 6.415, 23.318], [0.529, 7.139, 17.928], [1.484, 6.394, 19.568], [9.207, 4.42, 18.052], [10.211, 1.163, 22.218], [9.264, 1.107, 18.564], [7.616, 9.916, 23.302], [2.552, 8.13, 19.835], [1.12, 9.916, 21.737], [6.048, 6.377, 15.029], [0.022, 4.745, 19.821], [2.375, 2.914, 23.317], [8.192, 9.906, 18.12], [10.208, 4.663, 22.22], [9.8, 6.711, 14.92], [7.616, 6.416, 23.305], [2.375, 9.915, 23.318], [9.093, 9.914, 21.921], [10.484, 8.274, 20.111], [2.536, 1.159, 19.81], [6.368, 2.914, 21.715], [1.401, 2.929, 19.577], [5.256, 8.172, 19.972], [0.044, 4.757, 16.609], [7.616, 2.912, 23.304], [3.524, 8.165, 23.734], [4.955, 4.668, 22.198], [4.018, 4.477, 18.232], [6.834, 6.366, 19.591], [1.12, 2.91, 21.736], [3.839, 2.917, 21.919], [9.32, 8.211, 18.485], [4.042, 1.176, 18.37], [0.247, 10.094, 17.961], [4.954, 8.169, 22.196], [4.956, 1.168, 22.198], [2.807, 2.867, 17.992], [1.079, 8.167, 23.695], [8.762, 4.662, 23.736], [8.47, 6.42, 18.228], [10.209, 8.166, 22.22], [0.057, 2.657, 18.138], [0.016, 1.073, 20.143], [5.801, 6.719, 17.768], [1.08, 1.167, 23.695], [8.766, 1.162, 23.736], [7.093, 8.477, 15.947], [9.094, 6.415, 21.926], [3.522, 4.667, 23.733], [5.43, 10.072, 17.987], [4.154, 2.601, 14.619], [2.264, 5.082, 13.317], [6.175, 1.508, 14.613], [4.73, 4.158, 16.156], [2.258, 4.76, 15.007], [7.79, 1.112, 19.997], [2.611, 9.516, 12.992], [4.217, 1.161, 12.629], [3.068, 6.362, 17.94], [8.424, 8.142, 14.165], [2.558, 4.643, 19.743], [8.639, 2.754, 14.272], [6.309, 4.638, 15.395], [5.684, 10.17, 15.557], [4.524, 8.266, 16.277], [6.214, 3.728, 13.783], [3.744, 0.994, 16.03], [8.746, 5.394, 12.124], [1.696, 0.013, 16.232], [1.178, 6.514, 15.991], [9.616, 4.552, 14.733]]}, "structure_after_r2SCAN": {"cell_angstrom": [10.5, 10.5, 29.0], "elements": "Si Si Si O O Si O Si O O O O O Si O Si O Si O O O Si O O Si O O O O O Si Si Si O Si Si O Si O O O O Si O Si O O O O O Si Si O O O Si Si O O O Si O O Si O O O O O O O O Hf O O O Hf O O O O O O O O O O O Hf Hf O O O O Hf O Hf Hf Hf Hf Hf O O O O Hf O Hf O Hf Hf O O O O Hf O O Hf O Hf Hf Hf O O Hf Hf O Hf Hf O O O O Hf O O O O O O O O O Lu Ti O O O O O O O Lu O O Ti Lu O O O O Lu Lu Lu", "tags": "100000100111101010100010000011111100110000011010001111111110111101101000122212212212222111111221112121211212122211211122211221112212212111221221111111111111111111111", "positions_angstrom": [[4.786, 4.983, 11.337], [4.351, 6.326, 8.845], [2.448, 8.462, 7.997], [2.838, 4.144, 6.157], [7.627, 9.33, 5.299], [5.653, 1.527, 7.746], [5.209, 0.678, 9.018], [7.677, 0.293, 5.993], [6.146, 0.677, 6.427], [0.56, 4.526, 12.695], [7.478, 7.579, 12.356], [3.961, 6.049, 10.395], [4.169, 5.205, 12.802], [7.079, 5.138, 6.099], [10.051, 0.932, 12.126], [1.261, 4.443, 6.406], [3.016, 1.288, 10.304], [0.442, 7.311, 6.347], [1.922, 6.916, 13.264], [1.574, 8.473, 6.613], [0.241, 3.421, 5.605], [9.214, 2.897, 5.922], [9.616, 3.237, 10.882], [8.537, 1.519, 5.262], [8.112, 7.9, 5.929], [5.745, 7.101, 8.687], [7.882, 7.853, 7.55], [10.353, 6.924, 7.798], [0.281, 5.579, 10.282], [7.55, 1.825, 11.98], [10.114, 0.155, 13.548], [9.01, 1.766, 11.224], [7.611, 6.314, 11.437], [8.679, 10.255, 14.158], [7.291, 6.694, 8.539], [4.309, 4.074, 6.835], [5.426, 4.774, 19.62], [7.32, 2.317, 13.526], [3.362, 9.729, 8.345], [4.557, 2.524, 7.147], [8.149, 4.062, 5.537], [8.451, 0.153, 7.411], [8.473, 1.536, 8.279], [4.318, 9.577, 10.891], [3.908, 0.048, 9.665], [7.405, 5.312, 7.691], [1.55, 7.648, 9.248], [3.285, 7.091, 7.911], [7.002, 2.208, 8.349], [9.685, 7.836, 5.495], [4.25, 9.955, 12.486], [10.088, 4.662, 11.413], [8.097, 6.646, 9.918], [4.538, 3.415, 10.891], [2.752, 3.0, 12.69], [6.049, 7.338, 16.002], [1.67, 8.486, 13.544], [8.917, 1.098, 9.764], [1.781, 8.59, 15.186], [4.376, 4.826, 8.27], [3.581, 2.251, 11.514], [6.34, 5.333, 11.236], [0.177, 9.072, 13.154], [0.781, 6.132, 8.859], [0.984, 4.418, 8.026], [0.668, 0.801, 14.571], [3.046, 9.82, 17.823], [9.368, 2.627, 7.519], [5.321, 9.444, 13.514], [7.318, 6.586, 5.364], [1.026, 5.926, 5.769], [5.529, 4.662, 5.909], [1.631, 9.86, 19.395], [4.043, 6.384, 21.641], [6.53, 1.138, 23.4], [4.043, 9.884, 21.643], [6.883, 2.807, 19.353], [6.572, 6.384, 21.444], [1.325, 6.38, 21.465], [7.95, 4.531, 19.504], [6.529, 4.635, 23.398], [3.731, 1.13, 23.461], [5.428, 1.055, 19.811], [8.97, 8.132, 23.464], [1.285, 4.631, 23.421], [6.53, 8.14, 23.394], [9.299, 2.877, 21.649], [7.996, 4.612, 16.03], [6.863, 9.874, 19.342], [4.199, 8.135, 18.101], [7.975, 8.136, 19.639], [8.236, 2.641, 17.786], [5.494, 2.758, 17.936], [6.572, 9.891, 21.44], [2.582, 6.381, 23.044], [0.686, 7.113, 17.703], [1.657, 6.355, 19.315], [9.37, 4.382, 17.831], [10.417, 1.129, 21.944], [9.442, 1.077, 18.29], [7.823, 9.882, 23.028], [2.734, 8.081, 19.591], [1.326, 9.882, 21.463], [6.162, 6.331, 14.757], [0.202, 4.712, 19.585], [2.581, 2.88, 23.044], [8.358, 9.882, 17.847], [10.414, 4.629, 21.946], [9.97, 6.713, 14.751], [7.823, 6.382, 23.031], [2.582, 9.881, 23.045], [9.299, 9.88, 21.647], [10.656, 8.257, 19.845], [2.715, 1.124, 19.543], [6.574, 2.88, 21.441], [1.588, 2.895, 19.31], [5.45, 8.126, 19.7], [0.181, 4.738, 16.395], [7.822, 2.878, 23.03], [3.73, 8.131, 23.46], [5.161, 4.634, 21.925], [4.195, 4.457, 17.984], [7.017, 6.33, 19.327], [1.327, 2.875, 21.462], [4.045, 2.882, 21.645], [9.478, 8.178, 18.215], [4.211, 1.151, 18.116], [0.424, 10.06, 17.698], [5.16, 8.135, 21.922], [5.162, 1.134, 21.924], [2.981, 2.847, 17.736], [1.286, 8.133, 23.421], [8.969, 4.628, 23.462], [8.636, 6.382, 17.988], [10.415, 8.132, 21.946], [0.234, 2.629, 17.891], [0.2, 1.03, 19.871], [5.938, 6.61, 17.505], [1.286, 1.133, 23.421], [8.972, 1.128, 23.463], [7.268, 8.378, 15.77], [9.3, 6.381, 21.652], [3.729, 4.633, 23.459], [5.601, 10.035, 17.734], [4.257, 2.575, 14.452], [2.368, 5.04, 13.158], [6.305, 1.503, 14.522], [4.856, 4.146, 15.934], [2.369, 4.711, 14.838], [7.986, 1.078, 19.73], [2.735, 9.532, 12.921], [4.342, 1.146, 12.512], [3.203, 6.326, 17.668], [8.605, 8.128, 13.998], [2.742, 4.613, 19.49], [8.735, 2.758, 14.088], [6.437, 4.604, 15.162], [5.898, 10.133, 15.404], [4.683, 8.214, 16.045], [6.293, 3.667, 13.571], [3.915, 0.956, 15.855], [8.8, 5.385, 12.113], [1.87, -0.008, 16.023], [1.373, 6.472, 15.802], [9.722, 4.561, 14.543]]}, "run_times": ["melt and quench of 2 cells with the learned potential PET-MAD, 64 runs (165 atoms): 2,186 to 5,502 s each on 4 vCPUs (AMD EPYC, Intel Xeon).", "r²SCAN relaxation, 128 runs (165 atoms): 105 to 862 s each on 16 vCPUs (AMD EPYC, Intel Xeon).", "HSE06 single point, 4 runs (165 atoms): 472 to 562 s each on 16 vCPUs (AMD EPYC)."]}